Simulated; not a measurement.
{"series": "Mo in place of Si at the asymmetric 60° boundary (-9 3 4)/(-5 -1 20) of MoSi2 (C11b)", "what_changes": "the coverage", "about": "These values are gathered from the members' own records, and the series may have further members that aren't given here. A pair of members is compared in the methods that have both. The methods disagree on it if two put it in opposite orders, each by more than any stated margin, and it's otherwise too close to tell if one is within that margin. Signs are counted likewise. A percentage is null where the mean size is within the margin. Agreement between methods doesn't show that they're right.", "quantities": [{"quantity": "the added specific resistance at 300 K, in fΩ m²", "methods_and_checks": ["Plane-wave DFT, of one flat boundary in a small repeat, which r²SCAN relaxed from learned potentials' proposals. Clean, it has about 21 fΩ m² in r²SCAN. A resistance is from the Landauer transmission, and leaves out the perfect crystals' ballistic one. We found no usable measurement of what a known amount of an impurity adds to a boundary's resistance. On elemental metals' clean boundaries this method missed its lab check, as in earlier studies, since real polycrystals resisted up to several times as much. These energies haven't been compared with measurements."], "members": [{"member": "1.66 per nm²", "note": "The added resistance includes any change of the host's own form, which wasn't told apart from the guests' effect. This crystal has few states at its Fermi level, so a defect's energy settles slowly with the cell. Neither the bulk's cell nor the boundary's is shown to be large enough for the segregation energy. Fewer than two of the independent searches ended on a form that r²SCAN puts within 0.03 J/m² of this one, so a lower one may well exist. This conductor has so few channels that over a quarter find none across the boundary at the same wavevector of this repeat. A boundary with no short repeat may resist quite differently. In r²SCAN, PBEsol and LAK: a crystal has few channels. Of the clean boundary. In LAK: the sum over k-points may be over 5% off.", "r²SCAN": -1.3, "PBEsol": -2.2, "LAK": -1.7}, {"member": "3.32 per nm²", "note": "The added resistance includes any change of the host's own form, which wasn't told apart from the guests' effect. This crystal has few states at its Fermi level, so a defect's energy settles slowly with the cell. Neither the bulk's cell nor the boundary's is shown to be large enough for the segregation energy. This conductor has so few channels that over a quarter find none across the boundary at the same wavevector of this repeat. A boundary with no short repeat may resist quite differently. In r²SCAN, PBEsol and LAK: a crystal has few channels. Of the clean boundary. In LAK: the sum over k-points may be over 5% off.", "r²SCAN": 6.6, "PBEsol": 4.1, "LAK": 7.5}, {"member": "6.63 per nm²", "note": "The added resistance includes any change of the host's own form, which wasn't told apart from the guests' effect. This crystal has few states at its Fermi level, so a defect's energy settles slowly with the cell. Neither the bulk's cell nor the boundary's is shown to be large enough for the segregation energy. Fewer than two of the independent searches ended on a form that r²SCAN puts within 0.03 J/m² of this one, so a lower one may well exist. This conductor has so few channels that over a quarter find none across the boundary at the same wavevector of this repeat. A boundary with no short repeat may resist quite differently. In r²SCAN, PBEsol and LAK: a crystal has few channels. In LAK: the sum over k-points may be over 5% off.", "r²SCAN": 16.1, "PBEsol": 11.4, "LAK": 22.5}], "agreement": {"margin": 0.4, "all methods": {"on_each_member's_sign": {"agree": 3, "disagree": 0}, "on_each_pair's_order": {"agree": 3, "disagree": 0}}, "PBEsol against r²SCAN": {"on_each_member's_sign": {"agree": 3, "disagree": 0}, "on_each_pair's_order": {"agree": 3, "disagree": 0}, "mean_difference": -2.7, "mean_absolute_difference_as_percent_of_the_mean_size": 33.8, "mean_absolute_difference_in_changes_between_members_as_percent_of_their_mean_size": 21.8}, "LAK against r²SCAN": {"on_each_member's_sign": {"agree": 3, "disagree": 0}, "on_each_pair's_order": {"agree": 3, "disagree": 0}, "mean_difference": 2.3, "mean_absolute_difference_as_percent_of_the_mean_size": 32.1, "mean_absolute_difference_in_changes_between_members_as_percent_of_their_mean_size": 39.1}}}, {"quantity": "the segregation energy from the bulk, in eV for each guest, which favours the boundary if negative", "methods_and_checks": ["Plane-wave DFT, of one flat boundary in a small repeat, which r²SCAN relaxed from learned potentials' proposals. Clean, it has about 21 fΩ m² in r²SCAN. A resistance is from the Landauer transmission, and leaves out the perfect crystals' ballistic one. We found no usable measurement of what a known amount of an impurity adds to a boundary's resistance. On elemental metals' clean boundaries this method missed its lab check, as in earlier studies, since real polycrystals resisted up to several times as much. These energies haven't been compared with measurements."], "members": [{"member": "1.66 per nm²", "note": "The added resistance includes any change of the host's own form, which wasn't told apart from the guests' effect. This crystal has few states at its Fermi level, so a defect's energy settles slowly with the cell. Neither the bulk's cell nor the boundary's is shown to be large enough for the segregation energy. Fewer than two of the independent searches ended on a form that r²SCAN puts within 0.03 J/m² of this one, so a lower one may well exist. This conductor has so few channels that over a quarter find none across the boundary at the same wavevector of this repeat. A boundary with no short repeat may resist quite differently. In r²SCAN, PBEsol and LAK: a crystal has few channels. Of the clean boundary. In LAK: the sum over k-points may be over 5% off.", "r²SCAN": -3.79, "PBEsol": -3.57, "RPBE": -3.47}, {"member": "3.32 per nm²", "note": "The added resistance includes any change of the host's own form, which wasn't told apart from the guests' effect. This crystal has few states at its Fermi level, so a defect's energy settles slowly with the cell. Neither the bulk's cell nor the boundary's is shown to be large enough for the segregation energy. This conductor has so few channels that over a quarter find none across the boundary at the same wavevector of this repeat. A boundary with no short repeat may resist quite differently. In r²SCAN, PBEsol and LAK: a crystal has few channels. Of the clean boundary. In LAK: the sum over k-points may be over 5% off.", "r²SCAN": -3.56, "PBEsol": -3.36, "RPBE": -3.27}, {"member": "6.63 per nm²", "note": "The added resistance includes any change of the host's own form, which wasn't told apart from the guests' effect. This crystal has few states at its Fermi level, so a defect's energy settles slowly with the cell. Neither the bulk's cell nor the boundary's is shown to be large enough for the segregation energy. Fewer than two of the independent searches ended on a form that r²SCAN puts within 0.03 J/m² of this one, so a lower one may well exist. This conductor has so few channels that over a quarter find none across the boundary at the same wavevector of this repeat. A boundary with no short repeat may resist quite differently. In r²SCAN, PBEsol and LAK: a crystal has few channels. In LAK: the sum over k-points may be over 5% off.", "r²SCAN": -3.36, "PBEsol": -3.19, "RPBE": -3.09}], "agreement": {"margin": 0.1, "all methods": {"on_each_member's_sign": {"agree": 3, "disagree": 0}, "on_each_pair's_order": {"agree": 3, "disagree": 0}}, "PBEsol against r²SCAN": {"on_each_member's_sign": {"agree": 3, "disagree": 0}, "on_each_pair's_order": {"agree": 3, "disagree": 0}, "mean_difference": 0.197, "mean_absolute_difference_as_percent_of_the_mean_size": 5.5, "mean_absolute_difference_in_changes_between_members_as_percent_of_their_mean_size": 11.6}, "RPBE against r²SCAN": {"on_each_member's_sign": {"agree": 3, "disagree": 0}, "on_each_pair's_order": {"agree": 3, "disagree": 0}, "mean_difference": 0.293, "mean_absolute_difference_as_percent_of_the_mean_size": 8.2, "mean_absolute_difference_in_changes_between_members_as_percent_of_their_mean_size": 11.6}}}]}